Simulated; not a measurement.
{"formula": "SO2F2", "space_group": "P4_12_12", "property": "spin–orbit splittings at the band edges", "method": {"name": "r²SCAN with spin–orbit coupling", "program": "dft", "known_error": "In our tests on 11 semiconductors with no atom heavier than tellurium, r²SCAN's split-off energies were typically 5% under the measured ones (in Carrier and Wei, arXiv:cond-mat/0403409), while its gaps are usually too narrow, and its spin splittings have had only one test against measurement (Sakano et al., arXiv:1205.3005)."}, "notes": ["The bands, and so the gap, were made self-consistent with spin–orbit coupling, with no atom moved.", "Coordinates of k are in the reciprocal axes of the conventional cell.", "The remaining notes are on the crystal's structure and ground state.", "In a crystal of molecules, the gap in r²SCAN+rVV10 was typically 35 to 45% narrower than by G₀W₀ in our tests."], "structure": {"cell": {"a": 5.055, "c": 11.078}, "sites": [["S", "4a", 0.0782, 0.0782, 0], ["O", "8b", 0.0057, 0.3346, 0.9626], ["F", "8b", 0.0133, 0.1179, 0.4021]], "relaxed_in": "r²SCAN+rVV10", "starting_structure": "a calculated one from the Materials Project"}, "values": {"r²SCAN_gap_without_the_coupling_eV": 7.02, "r²SCAN_gap_with_the_coupling_eV": 7.02, "valence_top_at": "near k = (0.42, 0, 0)", "conduction_bottom_at": "Γ", "valence_spin_splitting_meV": 7, "valence_spin_splitting_coefficient_α_eV_Å": 0.07, "conduction_spin_splitting_meV": 0, "conduction_spin_splitting_coefficient_α_eV_Å": "under 0.05"}, "ground_state": {"method": "r²SCAN+rVV10", "program": "dft", "energy_above_hull_meV_per_atom": 0, "magnetic_order": "none"}, "notes_on_the_results": {"notes": ["Without the coupling, neither edge is a threefold level that lies clear of the other bands, so no split-off energy is given.", "Spins at the valence edge: the band's two branches lie 7.1 meV apart. The edge lies 0.104 Å⁻¹ from X, where time reversal makes them meet, and 3.6 meV higher than the band there. Near X they part by 2αk, with a linear coefficient α of 0.07 eV Å along [1 0 0] and next to nothing across it. The spins keep mostly to one axis, along [1 0 0]. Their component along it makes up 100% of their squared length, with each direction of k weighted by its splitting squared. The points that are equivalent to it, or nearly, have other axes, and over them all the share is 50%. Rashba's pattern makes up 0% of the spins' squared length, with the same weights.", "Spins at the conduction edge: the band's two branches lie within 1 meV of each other. Near Γ they have no splitting that is linear in k, or one with a coefficient under 0.05 eV Å."]}, "run_times": {"this_property": ["r²SCAN single point, 2 runs (20 atoms): 9 s (32 k-points) and 23 s (128 k-points) on 4 vCPUs (AMD EPYC).", "r²SCAN single point with band energies (20 atoms, 32 k-points, bands at 43 k-points): 8 s on 16 vCPUs (AMD EPYC).", "r²SCAN single point with band energies, 2 runs (20 atoms, 32 k-points): 12 s (bands at 7 k-points) and 13 s (bands at 8 k-points) on 4 vCPUs (AMD EPYC).", "r²SCAN+SOC single point with band energies (20 atoms, 32 k-points, with a search for the band edges over many further k-points): 40 s on 16 vCPUs (AMD EPYC).", "Together these used 17 vCPU-minutes."]}}